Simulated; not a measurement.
{"formula": "Li5TlO4", "space_group": "P4_2/nmc", "property": "spin–orbit splittings at the band edges", "method": {"name": "r²SCAN with spin–orbit coupling", "program": "dft", "known_error": "In our tests on 11 semiconductors with no atom heavier than tellurium, r²SCAN's split-off energies were typically 5% under the measured ones (in Carrier and Wei, arXiv:cond-mat/0403409), while its gaps are usually too narrow, and its spin splittings have had only one test against measurement (Sakano et al., arXiv:1205.3005)."}, "notes": ["The bands, and so the gap, were made self-consistent with spin–orbit coupling, with no atom moved.", "The crystal has an inversion, which with time reversal keeps every level twofold, so no band's spins are split.", "The remaining notes are on the crystal's structure and ground state.", "The gap in r²SCAN is typically 20 to 30% too narrow, by our tests."], "structure": {"origin_choice": 2, "cell": {"a": 13.197, "c": 4.707}, "sites": [["Li", "2a", 0.75, 0.25, 0.75], ["Li", "2b", 0.75, 0.25, 0.25], ["Li", "4d", 0.25, 0.25, 0.1543], ["Li", "8f", -0.0113, 0.0113, 0.25], ["Li", "8f", 0.1204, 0.8796, 0.25], ["Li", "16h", 0.11, 0.1413, 0.6849], ["Tl", "8g", 0.25, 0.5231, 0.7113], ["O", "8g", 0.25, 0.1338, 0.9117], ["O", "8g", 0.25, 0.6359, 0.0238], ["O", "16h", 0.0101, 0.1143, 0.9699]], "relaxed_in": "r²SCAN", "starting_structure": "a measured one from the Crystallography Open Database"}, "values": {"r²SCAN_gap_without_the_coupling_eV": 2.24, "r²SCAN_gap_with_the_coupling_eV": 2.24, "valence_top_at": "Γ", "conduction_bottom_at": "Γ", "valence_spin_splitting_meV": 0, "valence_spin_splitting_coefficient_α_eV_Å": 0, "conduction_spin_splitting_meV": 0, "conduction_spin_splitting_coefficient_α_eV_Å": 0}, "ground_state": {"method": "r²SCAN", "program": "dft", "energy_above_hull_meV_per_atom": 0, "magnetic_order": "none"}, "notes_on_the_results": {"notes": ["Without the coupling, neither edge is a threefold level that lies clear of the other bands, so no split-off energy is given."]}, "run_times": {"this_property": ["r²SCAN+SOC single point with band energies (80 atoms, 12 k-points, with a search for the band edges over many further k-points): 41 s on 16 vCPUs (AMD EPYC)."]}}